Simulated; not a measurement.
{"formula": "Zn2TeSe", "space_group": "Cm", "property": "surface energy and band edges", "of": {"face": "(2 0 -1)", "terminations": ["Te, with Zn at 0.47 Å beneath it as cut", "Zn, with Te at 0.32 Å beneath it as cut"]}, "method": {"name": "r²SCAN+rVV10 on a slab", "program": "dft"}, "notes": ["The cut breaks 5.3 Zn–Te (2.62 to 2.63 Å) and 2.7 Zn–Se (2.46 Å) bonds per nm², for the two new faces together.", "The slab's two sides differ, so its energy and stress are their means, and any pair of numbers is in the order of the terminations.", "The slab is bare and stoichiometric. A learned potential (PET-OMat) chose its cut.", "The values leave out spin–orbit coupling.", "The remaining notes are on the crystal's structure and ground state.", "The gap in r²SCAN+rVV10 is typically 20 to 30% too narrow, by our tests.", "With spin–orbit coupling a gap in r²SCAN+rVV10 is usually too narrow, so it needn't be nearer the real one than the gap without."], "caution": "Some of these results are doubtful; see the notes after them.", "structure": {"cell": {"a": 13.736, "b": 4.154, "c": 7.17, "beta": 100.22}, "sites": [["Zn", "2a", 0, 0, 0], ["Zn", "2a", 0.2363, 0, 0.7482], ["Zn", "2a", 0.4827, 0, 0.4668], ["Zn", "2a", 0.7463, 0, 0.2215], ["Te", "2a", 0.4301, 0, 0.8009], ["Te", "2a", 0.6761, 0, 0.54], ["Se", "2a", 0.1819, 0, 0.0543], ["Se", "2a", 0.9276, 0, 0.2906]], "relaxed_in": "r²SCAN+rVV10", "starting_structure": "a calculated one from the Alexandria database", "slab": {"atoms": 32, "thickness_A": 21.5, "surface_cell": {"a": 4.15, "b": 9.24, "gamma": 77.0}}}, "values": {"mean_surface_energy_J_per_m2": null, "ionisation_energy_eV": null, "electron_affinity_eV": null}, "ground_state": {"method": "r²SCAN+rVV10", "program": "dft", "energy_above_hull_meV_per_atom": 18, "magnetic_order": "none"}, "notes_on_the_results": {"notes": ["As cut, the slab seems to have an electric field inside, from a polar cut or from charge that passes between its sides, and it wasn't relaxed. Another termination of this face needn't have one. Such a field tilts a slab's levels, and makes its energy depend on its thickness. So its figures are unreliable, and none is given as a value."], "on_the_method": {"known_error": "None applies, since it gives no value."}}, "run_times": {"this_property": ["The learned potential PET-OMat, first guess at the structure, which DFT may not use (8 atoms): 9 s on 4 vCPUs (Intel Xeon).", "The learned potential PET-OMat, screening and relaxations of candidate slabs, 4 runs (at most 128 atoms): from 37 s (1 face) to 2.4 min (15 faces) on 16 vCPUs, summing to 5.2 min.", "r²SCAN+rVV10 relaxation in a fixed cell, 8 runs (cell with vacuum): from 29 s (40 atoms, 4 k-points, 4 steps) to 1.7 min (64 atoms, 6 k-points, 5 steps) on 16 vCPUs (AMD EPYC), summing to 7.9 min.", "r²SCAN+rVV10 single point, 20 runs: from 12 s (40 atoms, 2 k-points, cell with vacuum) to 2.9 min (32 atoms, 84 k-points, cell with vacuum) on 16 vCPUs (AMD EPYC), summing to 18 min.", "r²SCAN+rVV10 single point, 5 runs: from 14 s (8 atoms, 72 k-points) to 39 s (40 atoms, 2 k-points, cell with vacuum) on 4 vCPUs (AMD EPYC), summing to 1.9 min.", "r²SCAN+rVV10 single point with band energies, 4 runs (64 atoms, cell with vacuum): from 2.1 min (6 k-points, bands at 17 k-points) to 4.0 min (14 k-points, bands at 15 k-points) on 16 vCPUs (AMD EPYC), summing to 10 min.", "r²SCAN+rVV10 single point with band energies, 2 runs (8 atoms, bands at 1 k-point): 9 s (36 k-points) and 11 s (64 k-points) on 4 vCPUs (AMD EPYC).", "HSE06 single point with band energies (8 atoms, 64 k-points, bands at 1 k-point): 33 s on 16 vCPUs (AMD EPYC).", "HSE06 single point, 4 runs (40 atoms, cell with vacuum): from 5.5 min (2 k-points) to 39 min (4 k-points) on 16 vCPUs (AMD EPYC), summing to 70 min.", "Together these used 30 vCPU-hours.", "These runs were for 6 cuts of its faces together."]}}